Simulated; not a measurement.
{"formula": "YHf2In4", "space_group": "I4/mmm", "property": "optical response and colour of a metal", "method": {"name": "r²SCAN", "program": "dft", "known_error": "In our tests on 21 metals, its reflectance near 633 nm missed the measured one by 4 percentage points in the median, but by 19 to 28 in copper, TiN and AuAl₂, and in an earlier test by 38 in VN."}, "notes": ["The spectrum is that of independent particles, without local fields or spin–orbit coupling. The free electrons' damping isn't calculated, but taken as 0.1 eV. The transitions between bands are smeared by 0.1 eV, and their lifetimes, which would smooth peaks and dips, are left out.", "A reflectance is a flat surface's at normal incidence, and the colour is that of its mirror reflection in daylight. They and ε are means over polarisations. The film is free-standing and has that mean ε, and the sunlight is AM1.5G. The sphere is far smaller than the wavelength, and a value for a range is a mean over photon energy. The dip is the lowest clear local minimum from 390 to 750 nm, and its place is only rough.", "The lowest plasmon is taken as the first energy at which ε₁ rises through zero with an ε₂ under 2, or under 5 if that zero is sharp. The strongest peak of energy loss can lie far higher. Over 8 eV ε₁ often grazes zero, so the plasmon can be many eV wide, and another zero could have counted. Its energy hasn't been tested against measurement."], "structure": {"cell": {"a": 7.426, "c": 5.962}, "sites": [["Y", "2a", 0, 0, 0], ["Hf", "4d", 0, 0.5, 0.25], ["In", "8h", 0.2977, 0.2977, 0]], "relaxed_in": "r²SCAN", "starting_structure": "a calculated one, made by putting other elements into a structure from the Materials Project or the Crystallography Open Database and relaxing it with the learned potential PET-OMat"}, "values": {"unscreened_plasma_energy_of_free_electrons_eV": 3.67, "least_unscreened_plasma_energy_over_polarisations_eV": 3.22, "polarisation_of_plasmon_and_onset": "along c", "lowest_plasmon_eV": 13.28, "interband_onset_eV": null, "reflectance_percent": {"450 nm": 51, "550 nm": 51, "633 nm": 46, "650 nm": 46}, "permittivity_at_633_nm": {"ε1": 6.0, "ε2": 16}, "dip_in_reflectance": {"wavelength_nm": 740, "reflectance_percent": 46}, "interband_ε2": {"0.5 eV": 45, "0.75 eV": 46, "1 eV": 33, "1.25 eV": 24, "1.5 eV": 17, "2 eV": 16, "3 eV": 13, "5 eV": 11}, "colour_CIELAB": {"L*": 76, "a*": -2, "b*": 0, "C*": 2}, "sunlight_absorbed_by_an_opaque_piece_percent": 46, "daylight_through_a_10_nm_film_percent": 24, "width_of_hyperbolic_range_eV": 0.0, "absorption_of_a_small_sphere_in_water_um2_per_um3": {"400 to 700 nm": 14, "700 to 1350 nm": 6.4}, "mean_interband_ε2_from_800_to_2500_nm": 33}, "ground_state": {"method": "r²SCAN", "program": "dft", "energy_above_hull_meV_per_atom": 20, "magnetic_order": "none"}, "notes_on_the_results": {"notes": ["The free electrons' plasma energy is 3.67 eV (3.2 across c and 4.4 along c). The plasmon is given for light polarised along c, where the crystal conducts best. That polarisation's ε₁ first rises through zero at 0.62 eV, but with an ε₂ of 65 that is too damped to count as a plasmon. The lowest zero that is sharp, or has little loss, is the plasmon at 13.28 eV.", "Up to 8 eV, the mean ε₂ of the transitions between bands has local peaks of 49 at 0.6 eV and 19 at 2.2 eV. For light polarised along c, the ε₂ of the transitions between bands is already over 1 at 0.3 eV, the lowest energy that is looked at, so no onset is given. A clear window, in which it stays under 1 just above the plasmon, is looked for only where the plasmon lies under 5 eV.", "At 633 nm, by axis, ε is 9.5 + 14i across c and −0.78 + 20i along c. Depending on the polarisation, it reflects 42% across c and 54% along c, a contrast of 12 points.", "The absorption of a small sphere of it in water has no strong, clear peak between 0.5 and 5 eV, but rises to 49 μm² per μm³ by 5 eV. The sphere's plasmon needs ε₁ near −3.5 and a small ε₂.", "From 1.35 eV to 4.12 eV, ε₁ is negative for one polarisation and positive for another, and that is the widest of several such stretches. But to count as hyperbolic it has to be larger in size than ε₂ in both, and no such range is 0.05 eV wide. Within that stretch it comes nearest at 1.58 eV, where ε is 3.8 + 13i across c and −6.5 + 23i along c."]}, "run_times": {"this_property": ["r²SCAN single point with independent-particle optics (7 atoms, 320 k-points, 80-point k-mesh for the optics, 120 bands, k·p interpolation between the k-points): 55 s on 4 vCPUs (AMD EPYC)."]}}